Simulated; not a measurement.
{"material": "RhIn on diamond(001)", "family": "contacts to diamond", "design": {"semiconductor": "diamond", "face": "(001)", "contact": "RhIn", "termination": null}, "name": "RhIn on diamond(001)", "semiconductor": "diamond", "semiconductor_face": "(001)", "contact": "RhIn", "contact_structure": "relaxed from COD 1539275", "contact_space_group": "Pm-3m", "spin": "none, so any magnetic order is left out", "terminating_element": null, "segregated_element": null, "method": "Periodic cells of alternating semiconductor and contact, each with two interfaces and its own orientation of the contact, which takes the strain. The learned potential PET-MAD chose each cell's endings and arrangement. Our DFT code then relaxed all but the semiconductor's middle in r²SCAN (PAW, 480 eV). A barrier joins r²SCAN's Fermi level to the bulk's HSE06 band edges through the electrostatic potential in that middle, with spin–orbit coupling in the valence edge. It and the interface energy are means of the cell's two interfaces. The interface energy is against the bulk semiconductor and the strained contact, whose strain energy is the learned potential's, at the chemical potentials given, which are in the middle of any range that is left free, and against the pure element for any added atoms. That with no reservoir has each cell at the potentials that favour it least, of those that the two crystals allow. A relaxation has settled once its forces are under 0.12 eV/Å and the next step promises under 0.03 eV, or once they are under 0.35 eV/Å and two steps have gained under 0.03 eV.", "check_against_measurements": {"summary": "This method failed its comparison with measurements on such contacts. Against published hole barriers of 38 contacts on bare or terminated diamond, it was 0.62 eV off (root mean square), and 0.31 eV too high on average. The difference between two contacts or terminations was 0.66 eV off, which ties with the 0.67 eV of predicting none. Compounds and interface energies are unchecked. That comparison came before terminated faces were made to keep their order, and a rerun of most of those cases was no better. The calculated gap is 5.30 eV, against a measured 5.47 (as quoted by Baumann and Nemanich, Journal of Applied Physics 83, 2072, 1998). So these values are this method's, and aren't known to be a real contact's.", "properties": {}}, "notes": ["with one cell, the barrier is that of the arrangement found, and another search could give a different one", "every interface is clean and at 0 K; the search lets the outer 3 to 4 Å of each crystal mix, which for a reactive metal can take up most or all of the contact, as that may be only 11 Å thick", "the search is short and can miss the lowest arrangement, and the barriers have no image lowering or band bending", "the k-mesh is shifted to leave out the zone's centre, so states at a band's very edge aren't sampled; a negative barrier means that the Fermi level lies in the band, and its size is rough", "VASP supplied the band edges' small steps from the k-mesh to the true extrema, and the spin–orbit shift"], "electron_barrier_eV": 4.54, "hole_barrier_eV": 0.76, "hse06_band_gap_eV": 5.3, "interface_energy_J_per_m2": 4.49, "interface_energy_with_no_reservoir_J_per_m2": 4.9, "values_are": "means over the cells", "cells_without_a_result": 0, "barrier_standard_error_eV": 0.14, "barrier_standard_error_is": "from the 0.14 eV by which such a contact's cells usually scatter", "chemical_potentials_against_the_elements_eV": {"C": 0.0, "Rh": -0.52, "In": -0.52}, "cells": [{"contact_face": "(100)", "contact_strains_percent": [-0.6, -0.6], "area_angstrom2": 50.7, "formula": "C184In25Rh20", "electron_barrier_eV": 4.54, "hole_barrier_eV": 0.76, "interface_energy_J_per_m2": 4.49, "k_mesh": [4, 4, 1], "largest_force_eV_per_angstrom": 0.209, "relaxation_settled": true, "thickest_mixed_layer_angstrom": 0.0, "contact_atoms": 45, "contact_atoms_over_3.6_angstrom_from_the_semiconductors": 35, "structure_from_the_learned_potential": {"lattice_angstrom": [[5.035, 5.035, 0.0], [-5.035, 5.035, 0.0], [-0.985, -0.615, 36.798]], "species": ["In", "In", "In", "In", "In", "Rh", "Rh", "Rh", "Rh", "Rh", "In", "In", "In", "In", "In", "C", "C", "C", "C", "C", "C", "C", "C", "C", "C", "C", "C", "C", "C", "C", "C", "C", "C", "C", "C", "C", "C", "C", "C", "C", "C", "C", "C", "C", "C", "C", "C", "C", "C", "C", "C", "C", "C", "C", "C", "C", "C", "C", "C", "C", "C", "C", "C", "C", "C", "C", "C", "C", "C", "C", "C", "C", "C", "C", "C", "C", "C", "C", "C", "C", "C", "C", "C", "C", "C", "C", "C", "C", "C", "C", "C", "C", "C", "C", "C", "C", "C", "C", "C", "C", "C", "C", "C", "C", "C", "C", "C", "C", "C", "C", "C", "C", "C", "C", "C", "C", "C", "C", "C", "C", "C", "C", "C", "C", "C", "C", "C", "C", "C", "C", "C", "C", "C", "C", "C", "C", "C", "C", "C", "C", "C", "C", "C", "C", "C", "C", "C", "C", "C", "C", "C", "C", "C", "C", "C", "C", "C", "C", "C", "C", "C", "C", "C", "C", "C", "C", "C", "C", "C", "C", "C", "C", "C", "C", "C", "C", "C", "C", "C", "C", "C", "C", "C", "C", "C", "C", "C", "C", "C", "C", "C", "C", "C", "C", "C", "C", "C", "C", "C", "In", "In", "In", "In", "In", "Rh", "Rh", "Rh", "Rh", "Rh", "In", "In", "In", "In", "In", "Rh", "Rh", "Rh", "Rh", "Rh", "In", "In", "In", "In", "In", "Rh", "Rh", "Rh", "Rh", "Rh"], "cartesian_positions_angstrom": [[1.474, 2.121, -15.15], [0.471, 9.176, -15.147], [-0.521, 6.137, -15.148], [-1.519, 3.122, -15.143], [2.497, 5.14, -15.117], [1.482, 7.164, -13.57], [3.508, 3.115, -13.561], [-2.55, 5.142, -13.557], [0.523, 4.111, -13.444], [-0.561, 1.12, -13.438], [-0.428, 6.115, -11.869], [-1.628, 3.224, -11.886], [1.579, 2.04, -11.877], [0.372, 9.154, -11.842], [2.511, 5.155, -11.649], [-0.012, 6.762, -9.745], [-2.489, 3.261, -9.74], [0.017, 8.369, -9.737], [2.524, 6.703, -9.699], [-2.539, 6.834, -9.713], [2.507, 3.356, -9.673], [0.0, 1.807, -9.579], [-0.002, 3.231, -9.582], [1.279, 8.705, -8.946], [1.251, 6.385, -8.932], [-1.269, 6.409, -8.951], [-1.25, 8.728, -8.924], [-1.267, 1.334, -8.901], [-1.274, 3.668, -8.909], [1.261, 3.706, -8.898], [1.275, 1.373, -8.906], [-1.269, 5.038, -8.12], [-3.767, 5.039, -8.123], [1.246, 5.046, -8.103], [3.79, 5.029, -8.103], [1.26, 7.551, -7.918], [-1.249, 7.555, -7.915], [-1.274, 2.512, -7.88], [1.27, 2.528, -7.871], [2.52, 5.034, -7.176], [-2.52, 5.034, -7.183], [-0.006, 5.037, -7.181], [-5.027, 5.03, -7.177], [0.004, 7.556, -7.064], [2.511, 7.554, -7.054], [-2.504, 7.56, -7.061], [-0.004, 2.522, -7.043], [2.523, 3.793, -6.224], [0.0, 8.83, -6.224], [-0.003, 3.799, -6.222], [-2.511, 6.283, -6.232], [-0.002, 6.275, -6.232], [0.007, 1.241, -6.222], [2.514, 6.276, -6.226], [-2.516, 3.794, -6.221], [3.776, 3.798, -5.334], [-1.258, 6.279, -5.34], [1.26, 3.793, -5.335], [-3.777, 3.794, -5.336], [1.258, 6.279, -5.34], [3.777, 6.279, -5.339], [-3.768, 6.274, -5.339], [-1.254, 3.794, -5.335], [-1.259, 7.554, -4.456], [1.259, 7.552, -4.456], [1.261, 2.512, -4.455], [-1.26, 2.52, -4.453], [3.777, 5.04, -4.44], [1.257, 5.039, -4.443], [-3.778, 5.037, -4.44], [-1.257, 5.037, -4.442], [0.0, 0.0, -3.561], [0.0, 2.518, -3.561], [-2.518, 2.518, -3.561], [-2.518, 5.036, -3.561], [2.518, 2.518, -3.561], [2.518, 5.036, -3.561], [0.0, 5.036, -3.561], [0.0, 7.553, -3.561], [0.0, 1.259, -2.67], [0.0, 3.777, -2.67], [-2.518, 3.777, -2.67], [-2.518, 6.294, -2.67], [2.518, 3.777, -2.67], [2.518, 6.294, -2.67], [0.0, 6.294, -2.67], [0.0, 8.812, -2.67], [-3.777, 3.777, -1.78], [1.259, 1.259, -1.78], [-1.259, 1.259, -1.78], [-1.259, 3.777, -1.78], [-1.259, 6.294, -1.78], [3.777, 3.777, -1.78], [1.259, 3.777, -1.78], [1.259, 6.294, -1.78], [-3.777, 5.036, -0.89], [1.259, 2.518, -0.89], [-1.259, 2.518, -0.89], [-1.259, 5.036, -0.89], [-1.259, 7.553, -0.89], [3.777, 5.036, -0.89], [1.259, 5.036, -0.89], [1.259, 7.553, -0.89], [-2.518, 2.518, 0.0], [-2.518, 5.036, 0.0], [0.0, 0.0, 0.0], [0.0, 2.518, 0.0], [0.0, 5.036, 0.0], [0.0, 7.553, 0.0], [2.518, 2.518, 0.0], [2.518, 5.036, 0.0], [-2.518, 3.777, 0.89], [-2.518, 6.294, 0.89], [0.0, 1.259, 0.89], [0.0, 3.777, 0.89], [0.0, 6.294, 0.89], [0.0, 8.812, 0.89], [2.518, 3.777, 0.89], [2.518, 6.294, 0.89], [-1.259, 1.259, 1.78], [-1.259, 3.777, 1.78], [-3.777, 3.777, 1.78], [1.259, 1.259, 1.78], [1.259, 3.777, 1.78], [1.259, 6.294, 1.78], [-1.259, 6.294, 1.78], [3.777, 3.777, 1.78], [-1.259, 2.518, 2.67], [-1.259, 5.036, 2.67], [-3.777, 5.036, 2.67], [1.259, 2.518, 2.67], [1.259, 5.036, 2.67], [1.259, 7.553, 2.67], [-1.259, 7.553, 2.67], [3.777, 5.036, 2.67], [0.0, 0.0, 3.561], [0.0, 2.518, 3.561], [-2.518, 2.518, 3.561], [-2.518, 5.036, 3.561], [2.518, 2.518, 3.561], [2.518, 5.036, 3.561], [0.0, 5.036, 3.561], [0.0, 7.553, 3.561], [-2.516, 3.779, 4.439], [2.525, 6.292, 4.446], [-2.522, 6.295, 4.44], [2.519, 3.777, 4.441], [0.001, 6.293, 4.456], [-0.005, 1.259, 4.456], [-0.0, 3.777, 4.453], [-0.005, 8.812, 4.451], [3.758, 3.772, 5.335], [1.278, 6.296, 5.339], [-3.762, 3.78, 5.327], [-3.762, 6.3, 5.338], [3.761, 6.302, 5.345], [-1.275, 3.783, 5.335], [-1.278, 6.293, 5.334], [1.276, 3.77, 5.333], [1.278, 7.557, 6.219], [-1.269, 7.547, 6.227], [-3.762, 5.038, 6.222], [-1.283, 2.53, 6.228], [-1.267, 5.041, 6.231], [3.755, 5.03, 6.218], [1.276, 2.523, 6.234], [1.277, 5.028, 6.222], [5.031, 5.036, 7.042], [-0.006, 2.527, 7.051], [0.008, 7.551, 7.056], [0.008, 5.031, 7.069], [-2.514, 5.041, 7.174], [2.51, 7.557, 7.179], [-2.513, 7.556, 7.183], [2.512, 5.021, 7.184], [-0.001, 1.275, 7.877], [0.01, 8.802, 7.88], [0.0, 6.297, 7.914], [-0.002, 3.774, 7.918], [2.518, 6.284, 8.102], [-2.507, 3.795, 8.098], [-2.513, 6.302, 8.114], [2.517, 3.763, 8.123], [-1.175, 1.262, 8.904], [1.154, 1.276, 8.906], [1.192, 8.8, 8.898], [-1.15, 8.795, 8.907], [1.171, 6.294, 8.923], [-1.174, 3.782, 8.927], [1.148, 3.766, 8.95], [-1.15, 6.319, 8.947], [-4.316, 5.034, 9.572], [4.332, 5.028, 9.575], [0.85, 7.562, 9.696], [-0.845, 2.509, 9.688], [-0.733, 7.579, 9.734], [0.734, 2.493, 9.723], [-0.81, 5.056, 9.731], [0.799, 5.028, 9.739], [-2.52, 2.515, 11.625], [1.522, 4.634, 11.85], [-1.517, 5.43, 11.852], [0.604, 1.6, 11.873], [-0.602, 8.46, 11.88], [3.544, 5.576, 13.427], [-3.541, 4.483, 13.43], [0.491, 6.532, 13.564], [-0.491, 3.524, 13.561], [-2.518, 7.545, 13.567], [-2.517, 2.51, 15.109], [1.52, 4.533, 15.144], [-1.521, 5.52, 15.145], [0.498, 1.487, 15.142], [-0.499, 8.569, 15.142], [-0.511, 3.514, 16.787], [3.524, 5.534, 16.772], [-2.518, 7.546, 16.774], [-3.524, 4.522, 16.774], [0.511, 6.541, 16.785], [1.508, 4.524, 18.398], [0.502, 1.502, 18.396], [-0.504, 8.553, 18.396], [-1.511, 5.533, 18.397], [-2.518, 2.511, 18.395], [-0.502, 3.518, 20.024], [3.522, 5.53, 20.019], [-2.521, 7.553, 20.006], [-3.525, 4.524, 20.018], [0.506, 6.534, 20.008]]}, "structure_relaxed_in_r2scan": {"lattice_angstrom": [[5.035, 5.035, 0.0], [-5.035, 5.035, 0.0], [-1.021, -0.534, 36.805]], "species": ["In", "In", "In", "In", "In", "Rh", "Rh", "Rh", "Rh", "Rh", "In", "In", "In", "In", "In", "C", "C", "C", "C", "C", "C", "C", "C", "C", "C", "C", "C", "C", "C", "C", "C", "C", "C", "C", "C", "C", "C", "C", "C", "C", "C", "C", "C", "C", "C", "C", "C", "C", "C", "C", "C", "C", "C", "C", "C", "C", "C", "C", "C", "C", "C", "C", "C", "C", "C", "C", "C", "C", "C", "C", "C", "C", "C", "C", "C", "C", "C", "C", "C", "C", "C", "C", "C", "C", "C", "C", "C", "C", "C", "C", "C", "C", "C", "C", "C", "C", "C", "C", "C", "C", "C", "C", "C", "C", "C", "C", "C", "C", "C", "C", "C", "C", "C", "C", "C", "C", "C", "C", "C", "C", "C", "C", "C", "C", "C", "C", "C", "C", "C", "C", "C", "C", "C", "C", "C", "C", "C", "C", "C", "C", "C", "C", "C", "C", "C", "C", "C", "C", "C", "C", "C", "C", "C", "C", "C", "C", "C", "C", "C", "C", "C", "C", "C", "C", "C", "C", "C", "C", "C", "C", "C", "C", "C", "C", "C", "C", "C", "C", "C", "C", "C", "C", "C", "C", "C", "C", "C", "C", "C", "C", "C", "C", "C", "C", "C", "C", "C", "C", "C", "In", "In", "In", "In", "In", "Rh", "Rh", "Rh", "Rh", "Rh", "In", "In", "In", "In", "In", "Rh", "Rh", "Rh", "Rh", "Rh", "In", "In", "In", "In", "In", "Rh", "Rh", "Rh", "Rh", "Rh"], "cartesian_positions_angstrom": [[1.487, 2.031, -15.133], [0.492, 9.097, -15.142], [-0.479, 6.044, -15.145], [-1.474, 3.033, -15.128], [2.522, 5.052, -15.078], [1.515, 7.106, -13.586], [3.528, 3.003, -13.584], [-2.507, 5.052, -13.603], [0.552, 4.007, -13.411], [-0.541, 1.047, -13.402], [-0.373, 6.045, -11.863], [-1.639, 3.153, -11.871], [1.652, 1.909, -11.876], [0.38, 9.076, -11.854], [2.522, 5.042, -11.533], [-0.017, 6.733, -9.747], [-2.493, 3.263, -9.758], [0.013, 8.369, -9.744], [2.518, 6.674, -9.709], [-2.549, 6.797, -9.761], [2.513, 3.385, -9.705], [-0.008, 1.802, -9.564], [-0.0, 3.226, -9.569], [1.274, 8.708, -8.954], [1.246, 6.364, -8.93], [-1.279, 6.394, -8.957], [-1.251, 8.736, -8.927], [-1.273, 1.318, -8.902], [-1.277, 3.67, -8.911], [1.267, 3.71, -8.905], [1.269, 1.357, -8.913], [-1.271, 5.035, -8.129], [-3.762, 5.029, -8.125], [1.247, 5.039, -8.105], [3.784, 5.026, -8.1], [1.254, 7.546, -7.938], [-1.258, 7.552, -7.936], [-1.278, 2.507, -7.887], [1.274, 2.522, -7.888], [2.514, 5.03, -7.177], [-2.516, 5.031, -7.188], [-0.008, 5.037, -7.186], [-5.029, 5.03, -7.186], [-0.002, 7.55, -7.078], [2.503, 7.544, -7.064], [-2.508, 7.554, -7.064], [-0.002, 2.515, -7.054], [2.52, 3.789, -6.228], [0.003, 8.824, -6.235], [-0.005, 3.793, -6.229], [-2.516, 6.277, -6.234], [-0.001, 6.276, -6.234], [0.001, 1.237, -6.228], [2.516, 6.273, -6.23], [-2.521, 3.786, -6.233], [3.777, 3.791, -5.342], [-1.26, 6.277, -5.345], [1.258, 3.79, -5.342], [-3.776, 3.791, -5.342], [1.26, 6.276, -5.342], [3.775, 6.278, -5.34], [-3.776, 6.28, -5.343], [-1.262, 3.791, -5.341], [-1.258, 7.55, -4.457], [1.258, 7.551, -4.457], [1.259, 2.517, -4.455], [-1.259, 2.517, -4.455], [3.778, 5.034, -4.445], [1.257, 5.032, -4.445], [-3.777, 5.036, -4.446], [-1.258, 5.035, -4.445], [0.0, 0.0, -3.561], [0.0, 2.518, -3.561], [-2.518, 2.518, -3.561], [-2.518, 5.036, -3.561], [2.518, 2.518, -3.561], [2.518, 5.036, -3.561], [0.0, 5.036, -3.561], [0.0, 7.553, -3.561], [0.0, 1.259, -2.67], [0.0, 3.777, -2.67], [-2.518, 3.777, -2.67], [-2.518, 6.294, -2.67], [2.518, 3.777, -2.67], [2.518, 6.294, -2.67], [0.0, 6.294, -2.67], [0.0, 8.812, -2.67], [-3.777, 3.777, -1.78], [1.259, 1.259, -1.78], [-1.259, 1.259, -1.78], [-1.259, 3.777, -1.78], [-1.259, 6.294, -1.78], [3.777, 3.777, -1.78], [1.259, 3.777, -1.78], [1.259, 6.294, -1.78], [-3.777, 5.036, -0.89], [1.259, 2.518, -0.89], [-1.259, 2.518, -0.89], [-1.259, 5.036, -0.89], [-1.259, 7.553, -0.89], [3.777, 5.036, -0.89], [1.259, 5.036, -0.89], [1.259, 7.553, -0.89], [-2.518, 2.518, 0.0], [-2.518, 5.036, 0.0], [0.0, 0.0, 0.0], [0.0, 2.518, 0.0], [0.0, 5.036, 0.0], [0.0, 7.553, 0.0], [2.518, 2.518, 0.0], [2.518, 5.036, 0.0], [-2.518, 3.777, 0.89], [-2.518, 6.294, 0.89], [0.0, 1.259, 0.89], [0.0, 3.777, 0.89], [0.0, 6.294, 0.89], [0.0, 8.812, 0.89], [2.518, 3.777, 0.89], [2.518, 6.294, 0.89], [-1.259, 1.259, 1.78], [-1.259, 3.777, 1.78], [-3.777, 3.777, 1.78], [1.259, 1.259, 1.78], [1.259, 3.777, 1.78], [1.259, 6.294, 1.78], [-1.259, 6.294, 1.78], [3.777, 3.777, 1.78], [-1.259, 2.518, 2.67], [-1.259, 5.036, 2.67], [-3.777, 5.036, 2.67], [1.259, 2.518, 2.67], [1.259, 5.036, 2.67], [1.259, 7.553, 2.67], [-1.259, 7.553, 2.67], [3.777, 5.036, 2.67], [0.0, 0.0, 3.561], [0.0, 2.518, 3.561], [-2.518, 2.518, 3.561], [-2.518, 5.036, 3.561], [2.518, 2.518, 3.561], [2.518, 5.036, 3.561], [0.0, 5.036, 3.561], [0.0, 7.553, 3.561], [-2.517, 3.778, 4.445], [2.515, 6.293, 4.444], [-2.516, 6.294, 4.446], [2.518, 3.777, 4.445], [-0.001, 6.293, 4.457], [0.0, 1.26, 4.455], [-0.002, 3.778, 4.457], [-0.002, 8.812, 4.454], [3.76, 3.776, 5.342], [1.274, 6.294, 5.344], [-3.761, 3.775, 5.338], [-3.76, 6.296, 5.341], [3.759, 6.292, 5.338], [-1.276, 3.774, 5.344], [-1.273, 6.296, 5.346], [1.273, 3.776, 5.342], [1.281, 7.552, 6.229], [-1.274, 7.551, 6.234], [-3.756, 5.037, 6.227], [-1.279, 2.516, 6.228], [-1.273, 5.036, 6.235], [3.76, 5.032, 6.23], [1.269, 2.521, 6.232], [1.268, 5.032, 6.236], [5.039, 5.032, 7.055], [-0.007, 2.526, 7.063], [0.006, 7.54, 7.059], [-0.003, 5.034, 7.084], [-2.514, 5.044, 7.186], [2.519, 7.551, 7.183], [-2.522, 7.552, 7.187], [2.511, 5.025, 7.182], [-0.007, 1.273, 7.889], [0.007, 8.791, 7.888], [0.001, 6.294, 7.937], [-0.002, 3.773, 7.937], [2.51, 6.278, 8.103], [-2.514, 3.788, 8.104], [-2.512, 6.308, 8.128], [2.515, 3.762, 8.126], [-1.196, 1.269, 8.904], [1.158, 1.271, 8.911], [1.193, 8.799, 8.905], [-1.157, 8.796, 8.913], [1.184, 6.28, 8.928], [-1.186, 3.784, 8.927], [1.158, 3.755, 8.954], [-1.157, 6.306, 8.958], [-4.323, 5.031, 9.568], [4.323, 5.038, 9.565], [0.871, 7.552, 9.706], [-0.872, 2.514, 9.707], [-0.752, 7.578, 9.759], [0.751, 2.487, 9.76], [-0.818, 5.045, 9.749], [0.819, 5.015, 9.746], [-2.52, 2.512, 11.532], [1.507, 4.645, 11.858], [-1.518, 5.403, 11.861], [0.616, 1.626, 11.873], [-0.629, 8.411, 11.877], [3.551, 5.568, 13.402], [-3.56, 4.475, 13.412], [0.46, 6.532, 13.586], [-0.472, 3.512, 13.582], [-2.526, 7.538, 13.607], [-2.523, 2.502, 15.076], [1.521, 4.537, 15.14], [-1.532, 5.506, 15.145], [0.495, 1.468, 15.132], [-0.508, 8.575, 15.133], [-0.527, 3.5, 16.798], [3.523, 5.53, 16.783], [-2.524, 7.542, 16.782], [-3.533, 4.512, 16.778], [0.513, 6.535, 16.793], [1.498, 4.514, 18.402], [0.501, 1.496, 18.401], [-0.509, 8.538, 18.402], [-1.514, 5.531, 18.403], [-2.526, 2.505, 18.402], [-0.508, 3.506, 20.03], [3.513, 5.525, 20.021], [-2.531, 7.552, 20.011], [-3.534, 4.519, 20.017], [0.509, 6.518, 20.014]]}}], "notes_on_the_results": {"notes": ["the search could add or remove atoms at the chemical potentials given, as if from a reservoir, and the interface energy includes what that gained; had the two crystals been their only source, with pure elements left over, the same cells would give 4.90 J/m², or less if those elements reacted in turn"]}, "run_times": ["structure search with the learned potential PET-MAD (229 atoms): 1,309 s on 16 vCPUs (AMD EPYC).", "r²SCAN relaxation in our DFT code (229 atoms): 441 s on 16 vCPUs (Intel Xeon).", "r²SCAN single point in our DFT code (229 atoms): 891 s on 16 vCPUs (Intel Xeon)."]}